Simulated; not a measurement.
{"formula": "CdZnTe2", "space_group": "P-4m2", "property": "point defect", "of": {"defect": "Li on Cd's site"}, "method": {"name": "HSE06 supercell at one k-point, with the atoms held where r²SCAN+rVV10 left them after a search in PBEsol, and corrected for its size", "program": "VASP 6.6.1, with our DFT code for the band gap and the permittivities, and pydefect 0.10.1 for the correction", "known_error": "Only two deep acceptors' levels were checked, which were 0.06 and 0.13 eV deeper than measured."}, "notes": ["Charges from +1 to −1 were calculated, in a supercell of 48 atoms whose images lie 11.8 Å apart. There, at one mean-value k-point, away from Γ, VASP relaxed seven defect structures with PBEsol, and then, with r²SCAN+rVV10, the best at each charge that the defect held. A relaxation stops, often at its first step in the second functional, once it is predicted to gain under 4 meV more in the first or 8 meV in the second, and that gain is counted. One that runs out of steps may have up to 50 meV left. The size correction (after Kumagai and Oba) uses a static permittivity of 10.4 to 10.6 by axis.", "Only the nearest neighbours are listed, so longer bonds may be left out.", "A shallow level's depth isn't the hybrid's own, since the model takes its mass and permittivity from the study in r²SCAN.", "The remaining notes are on the crystal's structure and ground state.", "The gap in r²SCAN+rVV10 is typically 20 to 30% too narrow, by our tests.", "With spin–orbit coupling a gap in r²SCAN+rVV10 is usually too narrow, so it needn't be nearer the real one than the gap without."], "values": {"host_band_gap_eV": 1.82, "stable_charges": [0, -1], "transition_levels": [{"charges": "0/-1", "above_valence_band_eV": 0.06, "below_conduction_band_eV": 1.76, "kind": "shallow acceptor"}]}, "structure": {"cell": {"a": 4.436, "c": 6.346}, "sites": [["Cd", "1a", 0, 0, 0], ["Zn", "1c", 0.5, 0.5, 0.5], ["Te", "2g", 0, 0.5, 0.2705]], "relaxed_in": "r²SCAN+rVV10", "starting_structure": "an ordered model of a disordered alloy, made by putting other elements into a structure from the Materials Project or the Crystallography Open Database and relaxing it with the learned potential PET-OMat"}, "ground_state": {"method": "r²SCAN+rVV10", "program": "our DFT code", "energy_above_hull_meV_per_atom": 12, "magnetic_order": "none"}, "notes_on_the_results": {"notes": ["VASP then ran HSE06 on two of the defect's structures and on the perfect cell, with the atoms held. Those are the states that were stable in r²SCAN or might become so, and the hybrid hasn't tested any other charge. The valence-band top is the perfect cell's highest level, moved by r²SCAN's step from its k-point to the true top, and the gap of 1.8 eV is HSE06's by our DFT code. These values leave out spin–orbit coupling, which narrows the ground state's gap by 0.27 eV.", "As the Fermi level rises through the gap, the defect's charge goes from 0 to −1. (0/−1) is shallow: no deeper state of its hole was found, and a hydrogen-like model with a calculated band mass of 0.51 free-electron masses binds it by roughly 0.063 eV. No positive state was found to be stable in the gap.", "Counting from the valence-band top, the study from r²SCAN+rVV10's energies, in the same gap, has (0/−1) shallow, about 0.063 eV from the valence-band top by a hydrogen-like model.", "At a charge of −1, it has 4 Te at 2.70 Å, where Cd had 4 Te at 2.80 Å.", "The remaining notes are on the crystal's structure and ground state.", "Another structure of this formula, one from the Materials Project in space group I-42d, lies 8 meV per atom below the crystal."]}, "run_times": {"this_property": ["Our DFT code, r²SCAN single point, 2 runs (4 atoms): 5 s (72 k-points) and 7 s (294 k-points) on 4 vCPUs (AMD EPYC).", "Our DFT code, r²SCAN single point with band energies, 3 runs (4 atoms): from 4 s (72 k-points, bands at 13 k-points) to 10 s (72 k-points, bands at 66 k-points) on 4 vCPUs (AMD EPYC), summing to 18 s.", "Our DFT code, HSE06 single point with band energies (4 atoms, 108 k-points, bands at 2 k-points): 22 s on 16 vCPUs (Intel Xeon).", "Our DFT code, r²SCAN DFPT Γ-point phonons, permittivity and Born charges with their ground state (4 atoms, 245 k-points, 700-point k-mesh for the density and further k-points of its own for the field's response): 1.8 min on 4 vCPUs (Intel Xeon Platinum 8375C).", "pydefect, finite-size charge corrections, 7 runs: 1 to 3 s each on 4 vCPUs, summing to 14 s.", "Its runs, timed or not, include those on the perfect crystal, and the semilocal search for the defect's structures."]}}